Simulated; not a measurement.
{"formula": "SrNi2(PO4)2·2H2O", "space_group": "C2/m", "property": "magnetic ground state among collinear orders", "method": {"name": "r²SCAN+U (U = 2.4 eV on Ni)", "program": "dft", "known_error": "On oxides and halides with a U in our tests, it told rightly whether a magnet has a net moment or is an antiferromagnet in 158 of 184, missed measured ordered moments by 0.3 μB on average, and gave an order to 10 of 11 that really have none. Its competing phases and elements may have used one too. Put on one zero, their energies agreed within 0.13 meV per atom in nine of ten, but about one magnetic run in fifty ended in another state."}, "notes": ["The moments are spins alone, and a site's is that within a sphere whose radius is about 0.4 of its atom's shortest bond.", "A label such as O1 counts that element's sites, in the structure's order.", "In our tests on oxides of divalent Mn or Ni, the gap in r²SCAN with a U was mostly too narrow, by up to 1.8 eV."], "caution": "Some of these results are doubtful; see the notes after them.", "structure": {"cell": {"a": 8.923, "b": 6.009, "c": 7.401, "beta": 114.22}, "sites": [["Sr", "2a", 0, 0, 0], ["Ni", "4f", 0.25, 0.25, 0.5], ["H", "4i", 0.0753, 0, 0.6351], ["H", "4i", 0.2544, 0, 0.7907], ["P", "4i", 0.4127, 0, 0.2227], ["O", "4i", 0.1852, 0, 0.6393], ["O", "4i", 0.2969, 0, 0.0036], ["O", "4i", 0.2978, 0, 0.3367], ["O", "8j", 0.0203, 0.2879, 0.2747]], "relaxed_in": "r²SCAN+U (U = 2.4 eV on Ni)", "starting_structure": "a measured one from the Crystallography Open Database"}, "values": {"magnetic_order": "antiferromagnetic", "kind_of_order_is_decided_in_this_method": true, "net_moment_μB_per_formula_unit": 0.0, "site_moments_μB": {"Ni": [1.72, -1.72], "O1": [0.03, -0.03], "O3": [0.06, -0.06]}, "list_of_orders": [{"order": "the ground state's order (spins opposed in none of the Ni–Ni pairs at 3.00 Å, all at 4.46 Å, all at 6.90 Å and none at 7.40 Å)", "energy_meV_per_magnetic_atom": -1.2}, {"order": "spins opposed in none of the Ni–Ni pairs at 3.00 Å, all at 4.46 Å, none at 6.90 Å and all at 7.40 Å", "energy_meV_per_magnetic_atom": -1.2}, {"order": "spins opposed in none of the Ni–Ni pairs at 3.00 Å, none at 4.46 Å, all at 6.90 Å and all at 7.40 Å", "energy_meV_per_magnetic_atom": -0.1}, {"order": "parallel spins", "energy_meV_per_magnetic_atom": 0}, {"order": "spins opposed in all of the Ni–Ni pairs at 3.00 Å, none at 4.46 Å, all at 6.90 Å and all at 7.40 Å", "energy_meV_per_magnetic_atom": 2.4}]}, "ground_state": {"method": "r²SCAN+U", "program": "dft", "energy_above_hull_meV_per_atom": 0}, "notes_on_the_results": {"notes": ["By their coarse meshes of k-points, the list's energies can be several meV off.", "Spins are parallel out to 3.00 Å, and opposed in all of the Ni–Ni pairs at 4.46 Å and in all at 5.38 Å. The spins form alternating (100) layers, 4.1 Å apart.", "This is the lowest state found from 11 collinear starts. The list's distances and energies, per Ni, are from rougher runs with fewer k-points, on the structure relaxed from parallel spins. With the full k-points, and relaxed only where that promised a gain, this state lies 1.2 meV per Ni below parallel spins. Relaxing this order promised next to no gain, so its structure is the one to which the parallel start relaxed. The list leaves out further states, from +1.1 up."]}}